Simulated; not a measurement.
{"formula": "Hf5ZnSb3", "space_group": "P6_3/mcm", "property": "electron–phonon coupling and superconductivity", "method": {"name": "Harmonic phonons and their coupling to the electrons by linear response in r²SCAN, without spin–orbit coupling, and then the isotropic Eliashberg equations, with an assumed μ* of 0.13, the conventional value (arXiv:cond-mat/9604124), which we take at the phonons' root mean square energy", "program": "dft", "known_error": "In our tests on 39 superconductors it gave 0.3 to 5.5 times the measured transition temperature, and typically 1.3 times, on 20 its λ was typically 1.5 times the value inferred from experiment, and a few metals that hardly superconduct, or don't, got transitions of up to 12 K."}, "notes": ["The mesh of phonons stands for a supercell 11 Å wide. The electrons' smearing of 0.4 eV, with which the phonons were calculated, can hide a weak charge-density wave. For the sums over the Fermi surface, the phonons and their coupling were interpolated onto a much denser mesh.", "A transition temperature of zero means that none was found down to 0.1 K."], "values": {"electron_phonon_coupling_lambda": 0.32, "lambda_by_the_element_that_moves": {"Hf": 0.21, "Zn": 0.02, "Sb": 0.09}, "three_lowest_branches_share_of_lambda_percent": 10, "most_strongly_coupled_share_of_the_zone_that_gives_half_of_lambda_percent": 45, "superconducting_temperature_K": 0.0, "superconducting_temperature_at_other_mu_star_K": {"0.10": 0.11, "0.16": 0}, "superconducting_temperature_anisotropic_K": 0.0, "sommerfeld_coefficient_with_phonon_enhancement_mJ_per_K2_per_mol_of_formula_units": 11, "states_of_both_spins_at_fermi_level_per_eV_per_atom": 0.41, "plasma_energy_eV": 2.7, "root_mean_square_fermi_speed_1e6_m_per_s": 0.38, "coupling_weighted_logarithmic_mean_phonon_energy_meV": 12, "coupling_weighted_root_mean_square_phonon_energy_meV": 14, "lambda_times_mean_square_phonon_energy_meV2": 66, "phonon_energy_below_which_half_of_lambda_lies_meV": 12, "highest_phonon_energy_meV": 27}, "structure": {"cell": {"a": 8.557, "c": 5.748}, "sites": [["Hf", "4d", "1/3", "2/3", 0], ["Hf", "6g", 0.2679, 0, 0.25], ["Zn", "2b", 0, 0, 0], ["Sb", "6g", 0.6137, 0, 0.25]], "relaxed_in": "r²SCAN", "starting_structure": "a calculated one from the Materials Project"}, "ground_state": {"method": "r²SCAN", "program": "dft", "energy_above_hull_meV_per_atom": 0, "magnetic_order": "none"}, "notes_on_the_results": {"notes": ["With an eighth of the points on the mesh for the Fermi surface, λ comes out within 1%. The full mesh's density of states is within 3% of the converged one. The phonons' own mesh wasn't refined."]}, "run_times": {"this_property": ["r²SCAN single point, 2 runs (18 atoms): 22 s (36 k-points) and 27 s (324 k-points) on 4 vCPUs.", "r²SCAN relaxation (18 atoms, 175 k-points, 2 steps): 22 s on 4 vCPUs (AMD EPYC).", "r²SCAN DFPT electron–phonon coupling with its ground state, Boltzmann resistivity and Eliashberg equations (18 atoms, 6×6×6 k-mesh, 2×2×2 q-mesh, 14×14×14 fine k- and q-mesh): 54 min on 60 vCPUs (Intel Xeon).", "Together these used 54 vCPU-hours."]}}